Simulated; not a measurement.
{"formula": "FeC2O4·2H2O", "space_group": "C2/c", "property": "altermagnetism and spin splitting", "method": {"name": "r²SCAN+U+rVV10 (U = 2.5 eV on Fe)", "program": "dft", "known_error": "Its classing of a given order agreed with a second analysis for all 137 antiferromagnets in our tests, so it is as sure as the calculated order and structure."}, "notes": ["These values belong to the calculated collinear order, which may well not be the real one, and another order would have others.", "In the calculated order, spins are opposed in half of the Fe–Fe pairs at 4.69 Å and in all at 5.26 Å. The real crystal's pattern can be another.", "The remaining notes are on the crystal's structure and ground state.", "In our tests on oxides, the gap in r²SCAN with a U missed measured ones by 0.5 eV on average, and was about as often too wide as too narrow.", "r²SCAN+U+rVV10 can choose the wrong magnetic order, or give one to a crystal that really has none."], "caution": "The crystal's structure or ground state is in some doubt; see the notes after the results.", "structure": {"cell": {"a": 11.07, "b": 5.585, "c": 9.292, "beta": 124.43}, "sites": [["Fe", "4e", 0, 0.0603, 0.25], ["H", "8f", 0.1696, 0.157, 0.1433], ["H", "8f", 0.2287, 0.3835, 0.6499], ["C", "8f", 0.0517, 0.4384, 0.8512], ["O", "8f", 0.0891, 0.3617, 0.4262], ["O", "8f", 0.0901, 0.2381, 0.9247], ["O", "8f", 0.1844, 0.0583, 0.2395]], "relaxed_in": "r²SCAN+U+rVV10 (U = 2.5 eV on Fe)", "starting_structure": "a measured one from the Crystallography Open Database"}, "values": {"is_altermagnet": false, "largest_spin_moment_within_a_sphere_μB": 3.49}, "ground_state": {"method": "r²SCAN+U+rVV10", "program": "dft", "energy_above_hull_meV_per_atom": 40, "magnetic_order": "antiferromagnetic"}, "notes_on_the_results": {"notes": ["It isn't an altermagnet, since a translation takes one spin's atoms to the other's, which makes the two spins' bands the same at every k-point. None of the orders that were searched is one.", "The remaining notes are on the crystal's structure and ground state.", "Its volume ends 9% smaller and its cell's a ends 8% shorter than in the measured structure from which it began. The calculation leaves out thermal and zero-point expansion."]}}